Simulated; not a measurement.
{"formula": "SrSn4Se5", "space_group": "Immm", "property": "infrared spectrum", "method": {"name": "r²SCAN+rVV10, from the harmonic vibrations at Γ and the Born charges, with the response to a field in r²SCAN", "program": "dft", "known_error": "In our tests of r²SCAN on 200 measured infrared and Raman lines of 41 crystals, half of the frequencies were within 1.6% and nine in ten within 7%, soft ones worst, but no intensity was compared with a measurement."}, "notes": ["By symmetry, the optical modes are 4Ag + 4B2g + 4B3g, seen in Raman spectra alone; and 5B1u + 5B2u + 5B3u, seen in infrared spectra alone.", "Only a few kinds of bond are examined in naming a mode's motion, so it may also stretch others.", "The lines are at their harmonic, transverse frequencies, and a negative one is imaginary. Stability away from Γ wasn't calculated. Intensities are areas, averaged over directions and for a mole of the formula as it's written. A relative one has the largest as 100, and is null where symmetry forbids the line. Brackets give the direction of the field that is absorbed. Only the main shares of the kinetic energy are given.", "The values leave out spin–orbit coupling."], "caution": "The crystal's structure or ground state is in some doubt; see the notes after the results.", "values": {"infrared_active_lines": 15, "strongest_line_cm-1": null}, "structure": {"cell": {"a": 4.279, "b": 6.045, "c": 21.45}, "sites": [["Sr", "2a", 0, 0, 0], ["Sn", "4i", 0, 0, 0.202], ["Sn", "4i", 0, 0, 0.3991], ["Se", "2d", 0.5, 0, 0.5], ["Se", "4j", 0.5, 0, 0.1039], ["Se", "4j", 0.5, 0, 0.3014]], "relaxed_in": "r²SCAN+rVV10", "starting_structure": "a calculated one from the Alexandria database"}, "ground_state": {"method": "r²SCAN+rVV10", "program": "dft", "energy_above_hull_meV_per_atom": 53, "magnetic_order": "none"}, "notes_on_the_results": {"notes": ["In r²SCAN+rVV10 the gap is only 0.25 eV, under the 0.3 eV that we ask of an infrared spectrum. So the spectrum's numbers are only as calculated, and the instability is unsure too. None but the number of lines counts as a value.", "The mode at 49i cm⁻¹ would give the strongest line if its frequency were real. The second strongest line, at 30i cm⁻¹, is 99% as strong as the strongest, so a small error could make them change places.", "The Born charges, as means over directions and each element's atoms, are 2.34 for Sr, 5.30 for Sn and −4.71 for Se. A line's dipole needn't follow from the mean Born charges, since their principal values run from 1.76 to 3.34 for Sr, from 3.99 to 5.87 for Sn and from −6.11 to −1.34 for Se.", "An imaginary frequency means that in r²SCAN+rVV10 the crystal would distort along that vibration. Moving the atoms along the vibration at 49i cm⁻¹ would lower the space group to Imm2.", "The remaining notes are on the crystal's structure and ground state.", "In r²SCAN+rVV10, a gap as narrow as this crystal's is often half the real one, or less."]}, "run_times": {"this_property": ["r²SCAN+rVV10 finite-difference Γ-point phonons with their ground state (10 atoms, 200 k-points): 3.2 min on 16 vCPUs (Intel Xeon).", "r²SCAN DFPT permittivity and Born charges with their ground state (10 atoms, 200 k-points, 1,350-point k-mesh for the density and further k-points of its own for the field's response): 4.5 min on 16 vCPUs (Intel Xeon).", "Together these used 2.0 vCPU-hours."]}}